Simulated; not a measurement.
{"formula": "RuP2", "space_group": "Pnnm", "property": "the band gap in LAK, TASK, mTASK or HLE17, semilocal stand-ins for a hybrid", "method": {"name": "a meta-GGA made for gaps, starting from the crystal as relaxed in r²SCAN", "program": "VASP 6.6.1", "settings": {"functional": "TASK"}, "run_in": "TASK", "in_general": "Each meta-GGA is self-consistent on the ground state's structure and magnetic order, without spin–orbit coupling. In our tests against measured gaps, mean errors for s–p semiconductors and wide-gap insulators were: TASK +0.1 and −0.5 eV, mTASK +0.4 and +0.5, LAK −0.2 and −2.4, HLE17 −0.3 and −1.7, and r²SCAN −0.6 and −2.5. All were low for oxides with empty d shells, and TASK averaged −0.7 in oxides and fluorides. VASP gives the levels, and our own scripts find the band edges. Any check in GPAW calls Libxc through a wrapper of our own for LAK and HLE17, and makes some of its PAW files afresh."}, "values": {"band_gap_in_TASK_in_eV": 0.66, "excess_of_the_least_direct_gap_over_the_band_gap_in_TASK_in_eV": 0.53}, "structure": {"cell": {"a": 5.116, "b": 5.902, "c": 2.896}, "sites": [["Ru", "2a", 0, 0, 0], ["P", "4g", 0.1628, 0.3736, 0]], "relaxed_in": "r²SCAN", "starting_structure": "a measured one from the Crystallography Open Database"}, "notes_on_the_results": {"notes": ["Band gap in TASK, by VASP, on the structure that r²SCAN gave: 0.66 eV, indirect, from a point near k = (0.49, 0.5, 0.14) to a point near k = (0, 0, 0.22). The least direct gap is 1.20 eV, at a point near k = (0, 0.27, 0.24). Here k is in the reciprocal axes of the conventional cell.", "Band gap in r²SCAN itself, by our DFT code in the ground state: 0.62 eV, indirect, from a point near k = (0.49, 0.5, 0.14) to a point near k = (0, 0, 0.22)."]}, "run_times": {"this_calculation": ["VASP, TASK ground state and band-edge search (6 atoms, 216 k-points): 1.8 min on 16 vCPUs (AMD EPYC)."]}}